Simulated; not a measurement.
{"formula": "MgCd4S5", "space_group": "R3m", "property": "spin–orbit splittings at the band edges", "method": {"name": "r²SCAN with spin–orbit coupling", "program": "dft", "known_error": "In our tests on 11 semiconductors with no atom heavier than tellurium, r²SCAN's split-off energies were typically 5% under the measured ones (in Carrier and Wei, arXiv:cond-mat/0403409), while its gaps are usually too narrow, and its spin splittings have had only one test against measurement (Sakano et al., arXiv:1205.3005)."}, "notes": ["The bands, and so the gap, were made self-consistent with spin–orbit coupling, with no atom moved.", "The remaining notes are on the crystal's structure and ground state.", "The gap in r²SCAN+rVV10 is typically 20 to 30% too narrow, by our tests."], "structure": {"cell": {"a": 4.108, "c": 50.327}, "sites": [["Mg", "3a", 0, 0, 0], ["Cd", "3a", 0, 0, 0.2], ["Cd", "3a", 0, 0, 0.398], ["Cd", "3a", 0, 0, 0.6008], ["Cd", "3a", 0, 0, 0.7991], ["S", "3a", 0, 0, 0.1497], ["S", "3a", 0, 0, 0.3476], ["S", "3a", 0, 0, 0.5506], ["S", "3a", 0, 0, 0.7488], ["S", "3a", 0, 0, 0.9516]], "relaxed_in": "r²SCAN+rVV10", "starting_structure": "a calculated one from the Alexandria database"}, "values": {"r²SCAN_gap_without_the_coupling_eV": 1.83, "r²SCAN_gap_with_the_coupling_eV": 1.82, "valence_top_at": "Γ", "conduction_bottom_at": "Γ", "valence_spin_splitting_meV": 0, "valence_spin_splitting_coefficient_α_eV_Å": "under 0.05", "conduction_spin_splitting_meV": 0, "conduction_spin_splitting_coefficient_α_eV_Å": "under 0.05"}, "ground_state": {"method": "r²SCAN+rVV10", "program": "dft", "energy_above_hull_meV_per_atom": 16, "magnetic_order": "none"}, "notes_on_the_results": {"notes": ["Without the coupling, neither edge is a threefold level that lies clear of the other bands, so no split-off energy is given.", "Spins at the valence edge: the band's two branches lie within 1 meV of each other. Near Γ they have no splitting that is linear in k, or one with a coefficient under 0.05 eV Å.", "Spins at the conduction edge: the band's two branches lie within 1 meV of each other. Near Γ they have no splitting that is linear in k, or one with a coefficient under 0.05 eV Å."]}, "run_times": {"this_property": ["r²SCAN single point, 2 runs (10 atoms): 10 s (49 k-points) and 17 s (196 k-points) on 4 vCPUs (Intel Xeon).", "r²SCAN single point with band energies, 2 runs (10 atoms, 49 k-points): 10 s (bands at 28 k-points) and 10 s (bands at 3 k-points) on 4 vCPUs.", "r²SCAN+SOC single point with band energies (10 atoms, 49 k-points, with a search for the band edges): 2.2 min on 16 vCPUs (Intel Xeon).", "Together these used 39 vCPU-minutes."]}}